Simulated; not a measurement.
{"formula": "AuTc(PO4)2", "space_group": "P-1", "property": "Bader charges", "method": {"name": "r²SCAN, with Bader's analysis of the density", "program": "our DFT code", "known_error": "In our tests on over 100 crystals, our DFT code's and VASP's mean charges of an element differed by 0.01 e in the median, and by about 0.3 e at most, in perchlorates, where our DFT code's match a calculation with all the electrons."}, "notes": ["Sites are numbered by element in the order of the structure's list, and are given only where an element's atoms differ by 0.05 e or more.", "A Bader charge is not an oxidation state: in a salt it's usually smaller, and in an alloy it also counts how the atoms share the space.", "Our own script averages the atoms' charges, and gives any maximum of the density on a bond between two like atoms of a non-metal or metalloid to those atoms.", "The values leave out spin–orbit coupling.", "The remaining notes are on the crystal's structure and ground state.", "r²SCAN can choose the wrong magnetic order, or give one to a crystal that really has none."], "caution": "The crystal's structure or ground state is in some doubt; see the notes after the results.", "structure": {"cell": {"a": 4.725, "b": 5.059, "c": 7.386, "alpha": 79.5, "beta": 86.43, "gamma": 63.82}, "sites": [["Au", "1a", 0, 0, 0], ["Tc", "1b", 0, 0, 0.5], ["P", "2i", 0.3545, 0.3052, 0.715], ["O", "2i", 0.2223, 0.2181, 0.565], ["O", "2i", 0.2246, 0.2598, 0.9048], ["O", "2i", 0.2768, 0.8931, 0.2784], ["O", "2i", 0.2997, 0.6329, 0.6619]], "relaxed_in": "r²SCAN", "starting_structure": "a calculated one from the Alexandria database"}, "values": {"mean_charges_e": {"Au": 1.04, "Tc": 2.3, "P": 3.88, "O": -1.39}, "charges_of_unlike_sites_e": {"O1": -1.42, "O2": -1.38, "O3": -1.35, "O4": -1.41}, "mean_basin_volumes_Å3": {"Au": 22.5, "Tc": 10.4, "P": 2.8, "O": 14.4}}, "ground_state": {"method": "r²SCAN", "program": "our DFT code", "energy_above_hull_meV_per_atom": 62, "magnetic_order": "ferrimagnetic"}, "notes_on_the_results": {"notes": ["The remaining notes are on the crystal's structure and ground state.", "The crystal's relaxation began in space group C2/m with 12 atoms in the primitive cell, and didn't keep that symmetry.", "Without a U, the gap in r²SCAN of a compound with moments on an open d shell can be several times too narrow."]}, "run_times": {"this_property": ["Our DFT code, r²SCAN single point with Bader charges (24 atoms, 294 k-points, spin-polarised): 4.3 min on 16 vCPUs (Intel Xeon)."]}}